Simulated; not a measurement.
{"formula": "LaInO3", "space_group": "Pnma", "property": "surface energy and band edges", "of": {"face": "(0 1 0)", "terminations": ["half a plane of O, with In at 0.49 Å beneath it as cut", "half a plane of O, with LaO at 1.57 Å beneath it as cut"]}, "method": {"name": "r²SCAN on a slab", "program": "dft"}, "notes": ["The cut leaves half of one plane on each side, and a face that ends in a whole plane can have very different values.", "The cut breaks 14.7 La–O (2.40 to 2.96 Å) and 11.7 In–O (2.16 to 2.18 Å) bonds per nm², for the two new faces together.", "The slab's two sides differ, so its energy and stress are their means, and any pair of numbers is in the order of the terminations.", "The slab is bare and stoichiometric. A learned potential (PET-OMat) chose its cut.", "The remaining notes are on the crystal's structure and ground state.", "The gap in r²SCAN is typically 20 to 30% too narrow, by our tests."], "caution": "Some of these results are doubtful; see the notes after them.", "values": {"mean_surface_energy_J_per_m2": null, "ionisation_energy_eV": null, "electron_affinity_eV": null}, "structure": {"cell": {"a": 5.949, "b": 8.252, "c": 5.734}, "sites": [["La", "4c", 0.0533, 0.25, 0.4845], ["In", "4a", 0, 0, 0], ["O", "4c", 0.4552, 0.25, 0.6129], ["O", "8d", 0.1984, 0.5598, 0.6961]], "relaxed_in": "r²SCAN", "starting_structure": "a measured one from the Crystallography Open Database", "slab": {"atoms": 120, "thickness_A": 24.8, "surface_cell": {"a": 5.73, "b": 11.9, "gamma": 90.0}}}, "ground_state": {"method": "r²SCAN", "program": "dft", "energy_above_hull_meV_per_atom": 0, "magnetic_order": "none"}, "notes_on_the_results": {"notes": ["As cut, the slab has an electric field inside, from a polar cut or from charge that passes between its sides, and it wasn't relaxed. Another termination of this face needn't have one. Such a field tilts a slab's levels, and makes its energy depend on its thickness. So its figures are unreliable, and none is given as a value.", "The remaining notes are on the crystal's structure and ground state.", "Only estimates put some other structures of this formula higher, so one may still be lower. They rest partly on a stored DFT result in the DFT code's r²SCAN, and partly on structures that a learned potential relaxed, and DFT didn't."], "on_the_method": {"known_error": "None applies, since it gives no value."}}, "run_times": {"this_property": ["The learned potential PET-OMat, screening and relaxations of candidate slabs, 5 runs (at most 128 atoms): from 65 s (1 face) to 11 min (13 faces) on 16 vCPUs, summing to 16 min.", "r²SCAN relaxation in a fixed cell, 8 runs (6 k-points, cell with vacuum): from 65 s (40 atoms, 5 steps) to 19 min (100 atoms, 7 steps) on 16 vCPUs, summing to 44 min.", "r²SCAN single point, 11 runs: from 7 s (20 atoms, 60 k-points) to 65 s (40 atoms, 12 k-points, cell with vacuum) on 4 vCPUs (AMD EPYC), summing to 6.0 min.", "r²SCAN single point, 11 runs: from 37 s (20 atoms, 800 k-points) to 6.5 min (60 atoms, 100 k-points, cell with vacuum) on 16 vCPUs, summing to 25 min.", "r²SCAN single point (120 atoms, 50 k-points, cell with vacuum): 24 min on 32 vCPUs (Intel Xeon).", "r²SCAN single point with band energies, 4 runs (cell with vacuum): from 2.1 min (60 atoms, 12 k-points, bands at 22 k-points) to 20 min (100 atoms, 8 k-points, bands at 18 k-points) on 16 vCPUs, summing to 30 min.", "r²SCAN single point with band energies (20 atoms, 24 k-points, bands at 1 k-point): 6 s on 4 vCPUs (AMD EPYC).", "HSE06 single point with band energies (20 atoms, 24 k-points, bands at 2 k-points): 1.9 min on 16 vCPUs (AMD EPYC).", "HSE06 single point, 4 runs (6 k-points, cell with vacuum): from 11 min (40 atoms) to 2.9 h (60 atoms) on 16 vCPUs, summing to 3.4 h.", "Together these used 99 vCPU-hours.", "These runs were for 6 cuts of its faces together."]}}